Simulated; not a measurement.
{"formula": "Sc3Pd2CuAl3", "space_group": "P-62m", "property": "relaxed structure and formation energy", "method": {"name": "r²SCAN", "program": "dft", "known_error": "On alloys and other crystals with few anions or none in our tests, it missed measured formation enthalpies by 0.05 eV per atom and volumes by 1.5% on average. Its competing phases and elements may have used any of our builds. Put on one zero, their energies agreed within 0.13 meV per atom in nine of ten, but about one magnetic run in fifty ended in another state."}, "notes": ["A learned potential took the relaxation's first steps, and DFT finished it. No distortion of lower symmetry was looked for, except any that an order of spins or orbitals brings, so the crystal may be unstable against one.", "The hull is built from a list of measured and predicted phases of these elements, in the same method. Most of those were relaxed by a learned potential and then loosely by DFT, which in a few left the potential's cell as it was.", "In our tests the cohesive energies of 22 transition metals missed by 0.4 eV per atom on average, and a compound carries its elements' errors in proportion.", "The states at the Fermi level are averaged over about 0.1 eV.", "The formation energy is relative to hcp Sc (ferromagnetic in r²SCAN, unlike the real metal; the moments lower that metal by about 40 meV per Sc atom), fcc Pd (ferromagnetic in r²SCAN, unlike the real metal; the moments lower that metal by about 10 meV per Pd atom), fcc Cu and fcc Al.", "Our list of phases has no other structure of this formula, so none was compared."], "values": {"formation_energy_eV_per_atom": -0.759, "energy_above_hull_meV_per_atom": 4, "cohesive_energy_eV_per_atom": 4.64, "band_gap_eV": 0.0, "states_at_fermi_level_per_eV_per_atom": 0.54, "unenhanced_sommerfeld_coefficient_mJ_per_K2_per_mol_of_atoms": 1.27, "density_g_per_cm3": 5.31, "volume_Å3_per_atom": 17.09, "magnetic_order": "none", "dimensions_of_bonding": 3, "is_polar": false, "nearest_neighbours_Å": {"Cu–Al": 2.5, "Pd–Al": 2.74, "Sc–Pd": 2.78}, "neighbours": {"Sc": "4 Pd at 2.78 Å, 1 Cu at 2.92 Å, 6 Al (2 at 3.01 and 4 at 3.07 Å) and 2 Sc at 3.41 Å", "Pd": "3 Al at 2.74 Å and 6 Sc at 2.78 Å", "Cu": "6 Al at 2.50 Å and 3 Sc at 2.92 Å", "Al": "2 Cu at 2.50 Å, 2 Pd at 2.74 Å and 6 Sc (2 at 3.01 and 4 at 3.07 Å)"}, "shortest_distances_of_other_pairs_Å": {"Al–Al": 3.15, "Pd–Pd": 3.41, "Cu–Cu": 3.41}, "lowest_mixture_of_other_formulas": [{"formula": "Sc6Pd5Al7", "space_group": "P6_3/mcm", "share_of_atoms": 0.667, "formation_energy_eV_per_atom": -0.864, "structure_is_by_analogy": true}, {"formula": "ScCu2Al", "space_group": "Fm-3m", "share_of_atoms": 0.148, "formation_energy_eV_per_atom": -0.435, "structure_is_from": "the Materials Project"}, {"formula": "ScCuAl", "space_group": "P-62m", "share_of_atoms": 0.111, "formation_energy_eV_per_atom": -0.493, "structure_is_by_analogy": true}, {"formula": "ScPd", "space_group": "Pm-3m", "share_of_atoms": 0.074, "formation_energy_eV_per_atom": -0.908, "structure_is_from": "the Materials Project"}], "energy_above_that_mixture_meV_per_atom": 4}, "structure": {"cell": {"a": 7.212, "c": 3.414}, "sites": [["Sc", "3f", 0.4047, 0, 0], ["Pd", "2d", "1/3", "2/3", 0.5], ["Cu", "1a", 0, 0, 0], ["Al", "3g", 0.7476, 0, 0.5]], "relaxed_in": "r²SCAN", "before_relaxation": {"source": "a calculated one from the Open Quantum Materials Database", "space_group": "P-62m", "cell": {"a": 7.106, "c": 3.579}, "sites": [["Sc", "3f", 0.4081, 0, 0], ["Pd", "2d", "1/3", "2/3", 0.5], ["Cu", "1a", 0, 0, 0], ["Al", "3g", 0.7517, 0, 0.5]]}}, "notes_on_the_results": {"notes": ["The relaxed crystal is itself among the listed phases, one from OQMD.", "No lower state came from starting with parallel or opposed spins."]}, "run_times": {"relaxation_and_ground_state": ["The learned potential PET-MAD, first guess at the structure, which DFT may not use (9 atoms): 15 s on 4 vCPUs (AMD EPYC).", "r²SCAN single point, 9 runs: from 10 s (9 atoms, 250 k-points, light settings) to 27 s (18 atoms, 5×5×5 k-mesh, spin-polarised, light settings) on 4 vCPUs (AMD EPYC), summing to 2.6 min.", "r²SCAN single point, 3 runs (18 atoms, 180 k-points, spin-polarised, light settings): 17 to 22 s each on 16 vCPUs (AMD EPYC), summing to 57 s.", "r²SCAN relaxation (9 atoms, 275 k-points, 6 steps): 25 s on 4 vCPUs (AMD EPYC).", "r²SCAN relaxation (9 atoms, 686 k-points, 9 steps): 25 s on 16 vCPUs (Intel Xeon).", "r²SCAN single point with band energies (9 atoms, 432 k-points, bands at 140 k-points): 12 s on 16 vCPUs (AMD EPYC).", "Together these used 38 vCPU-minutes."]}}